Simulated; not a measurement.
{"formula": "ScHfAl2", "space_group": "Cmmm", "property": "altermagnetism and spin splitting", "method": {"name": "r²SCAN", "program": "dft", "known_error": "Its classing of a given order agreed with a second analysis for all 137 antiferromagnets in our tests, so it is as sure as the calculated order and structure."}, "notes": ["In the calculated order, spins are parallel out to 2.99 Å, and opposed in all of the Sc–Sc pairs at 5.16 Å and in 4/5 at 5.96 Å. The real crystal's pattern can be another.", "The values leave out spin–orbit coupling."], "caution": "The crystal's structure or ground state is in some doubt; see the notes after the results.", "structure": {"cell": {"a": 6.089, "b": 8.321, "c": 2.986}, "sites": [["Sc", "2a", 0, 0, 0], ["Hf", "2b", 0.5, 0, 0], ["Al", "4f", 0.25, 0.25, 0.5]], "relaxed_in": "r²SCAN", "starting_structure": "a calculated one from the Alexandria database"}, "values": {"is_altermagnet": false, "largest_spin_moment_within_a_sphere_μB": 0.31}, "ground_state": {"method": "r²SCAN", "program": "dft", "energy_above_hull_meV_per_atom": 65, "magnetic_order": "antiferromagnetic"}, "notes_on_the_results": {"notes": ["It isn't an altermagnet, since a translation takes one spin's atoms to the other's, which makes the two spins' bands the same at every k-point. None of the orders that were searched is one.", "The remaining notes are on the crystal's structure and ground state.", "DFT often gives a metal weak moments that the real one lacks, so this one's may not be real."]}}